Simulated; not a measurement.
{"formula": "Pb7Bi4Se13", "space_group": "C2/m", "property": "relaxed structure and ground state", "method": {"name": "r²SCAN", "program": "VASP 6.6.1", "in_general": "The crystal is relaxed with density functional theory in VASP, a plane-wave PAW code, using r²SCAN, a meta-GGA functional, with spin. DFT starts from a learned potential's guess (PET-MAD or PET-OMat) where that lies near the starting structure, and from the starting structure too where the guess goes far. A few collinear magnetic orders are tried wherever a moment survives, and the relaxation keeps the starting symmetry unless such an order lowers it. All this is at 0 K, for perfectly ordered crystals, without zero-point energy, spin–orbit coupling, a Hubbard U or long-range dispersion forces. VASP gives the energies, forces and stresses, and our own optimiser moves the atoms and the cell, with the stress corrected for the finite cutoff.", "caveats": ["Spin–orbit coupling, which is left out, may narrow or close this gap. In our tests on 266 insulators with bismuth, pooled over methods from PBE and r²SCAN to hybrids and G₀W₀, it took 0.45 eV off the gap in the median, and up to 1.7.", "The real crystal has Pb and Bi partly mixed. This is an ordered model of it."]}, "structure": {"cell": {"a": 14.201, "b": 4.254, "c": 23.876, "beta": 96.79}, "sites": [["Pb", "2a", 0, 0, 0], ["Pb", "4i", 0.1458, 0, 0.5423], ["Pb", "4i", 0.2577, 0, 0.286], ["Pb", "4i", 0.4782, 0, 0.1623], ["Bi", "4i", 0.257, 0, 0.9138], ["Bi", "4i", 0.44, 0, 0.6233], ["Se", "2d", 0, 0.5, 0.5], ["Se", "4i", 0.0759, 0, 0.6511], ["Se", "4i", 0.1218, 0, 0.1167], ["Se", "4i", 0.1512, 0, 0.8082], ["Se", "4i", 0.2087, 0, 0.4079], ["Se", "4i", 0.3679, 0, 0.0407], ["Se", "4i", 0.3842, 0, 0.7309]], "relaxed_in": "r²SCAN", "starting_structure": "a calculated one from the Materials Project", "before_relaxation": {"space_group": "C2/m", "cell": {"a": 14.303, "b": 4.3, "c": 23.938, "beta": 97.31}, "sites": [["Pb", "2a", 0, 0, 0], ["Pb", "4i", 0.1465, 0, 0.542], ["Pb", "4i", 0.2673, 0, 0.2819], ["Pb", "4i", 0.4892, 0, 0.1632], ["Bi", "4i", 0.2515, 0, 0.9133], ["Bi", "4i", 0.4385, 0, 0.6227], ["Se", "2d", 0, 0.5, 0.5], ["Se", "4i", 0.0767, 0, 0.6525], ["Se", "4i", 0.1264, 0, 0.1182], ["Se", "4i", 0.1423, 0, 0.8068], ["Se", "4i", 0.2078, 0, 0.4104], ["Se", "4i", 0.3684, 0, 0.0399], ["Se", "4i", 0.3769, 0, 0.7303]]}}, "values": {"volume_Å3_per_atom": 29.84, "density_g_per_cm3": 7.68, "formation_energy_eV_per_atom": -0.566, "cohesive_energy_eV_per_atom": 3.14, "band_gap_eV": 0.89, "least_direct_gap_eV": 0.89, "magnetic_order": "none"}, "notes_on_the_results": {"notes": ["Relaxed Pb₇Bi₄Se₁₃: space group C2/m, 24 atoms in the primitive cell, 29.84 Å³ per atom, 7.68 g/cm³", "Neighbours: Pb1 and Pb4 have 6 Se at 2.95 to 3.22 Å [PbSe₆ octahedron, angles 83 to 99°]. Pb2 has 6 Se at 2.89 to 3.43 Å. Pb3 has 7 Se at 2.92 to 3.46 Å. Bi1 and Bi2 have 6 Se at 2.78 to 3.25 Å [BiSe₆ octahedron, uneven bonds, angles 85 to 95°]. Se1 has 4 Pb at 3.06 Å and 2 Bi at 3.16 Å. Se2 has 3 Pb (1 at 2.89 and 2 at 3.39 Å) and 2 Bi at 2.90 Å. Se3 has 2 Bi at 2.88 Å and 3 Pb (1 at 3.10 and 2 at 3.22 Å). Se4 has 1 Bi at 2.78 Å and 4 Pb (2 at 2.95 and 2 at 3.46 Å). Se5 has 2 Bi at 3.03 Å and 4 Pb (1 at 3.07, 2 at 3.10 and 1 at 3.43 Å). Se6 has 3 Bi (2 at 3.05 and 1 at 3.25 Å) and 3 Pb (2 at 3.07 and 1 at 3.13 Å). Se7 has 1 Bi at 2.78 Å and 3 Pb (2 at 2.92 and 1 at 3.02 Å).", "DFT ends in this structure both from the starting structure and from a learned potential's guess.", "Formation energy: −0.566 eV per atom, from fcc Pb (space group Fm-3m), rhombohedral Bi (space group R-3m) and trigonal Se (space group P3_121).", "Magnetism: no moments survive from a start with parallel spins.", "Band gap (r²SCAN): 0.89 eV, direct, at the zone-boundary point k = (1, 0, −0.5). Spin–orbit coupling, which is left out, may narrow or close this gap. In our tests on 266 insulators with bismuth, pooled over methods from PBE and r²SCAN to hybrids and G₀W₀, it took 0.45 eV off the gap in the median, and up to 1.7. Here k is in the reciprocal axes of the conventional cell."]}, "run_times": {"this_calculation": ["The learned potential PET-MAD, first guess at the structure, which DFT may not use (24 atoms): 15 s on 4 vCPUs (AMD EPYC).", "VASP, r²SCAN single point, 3 runs (24 atoms): from 5.6 min (12 k-points, spin-polarised, light settings) to 7.8 min (40 k-points) on 16 vCPUs, summing to 20 min.", "The learned potential PET-OMat, finite-difference Hessian to precondition DFT's relaxation, 2 runs (24 atoms): 15 s each on 4 vCPUs (AMD EPYC).", "VASP, r²SCAN relaxation, 2 runs (24 atoms): 19 min (12 k-points, 6 steps) and 20 min (20 k-points, 4 steps) on 16 vCPUs.", "VASP, r²SCAN single point with band energies (24 atoms, 40 k-points, bands at 149 k-points): 63 min on 16 vCPUs (AMD EPYC).", "Together these used 32 vCPU-hours."]}}